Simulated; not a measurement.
{"property": "how strain changes a point defect's energies", "host": "rock-salt TiC", "formula": "TiC", "defect": "P on a site of Ti", "symbol": "P_Ti", "method": "Plane-wave PAW DFT, in a supercell of 128 sites with 6×6×6 k-points, Methfessel–Paxton smearing of 0.2 eV and the defect's own symmetry, at 0 K and without vibrations, dispersion or spin–orbit coupling. It started on that site and was rattled and relaxed, and no other site was searched. PBEsol relaxed the atoms to 0.005 eV/Å without strain, and to 0.01 at each strain of the series. r²SCAN and RPBE each moved the atoms again, without strain. Each method has its own lattice and elastic constants, and its cutoff's middle is 390 eV in PBEsol, 450 eV in r²SCAN and 390 eV in RPBE. Each relaxed cell was searched for lower electronic states of that symmetry. A strained one starts from the unstrained structure and magnetic order, so another form may come lower under strain. Dipoles come from the stress less the perfect supercell's, averaged over the defect's own symmetry.", "known_error": "On about 4×4×4 k-points the main method (PBEsol, or RPBE in Fe, Co and Ni) missed 63 measured volumes of solutes and vacancies in elemental metals by just over 25% of their mean size on average, with every clear sign right, which narrowly fails a mark that was set beforehand. It was worst in iron and for both vacancies that were checked, whose contractions came out about twice the measured ones. No compound was checked. The series' departures from straight lines depend on the k-mesh, and are unsure.", "definitions": "Strain and stress are positive in tension. The conventional cell's a lies along x and its b in the plane of x and y, and tensors are listed as xx, yy, zz, yz, xz and xy. The elastic dipole is minus the formation energy's slope in the strain, with the atoms' chemical potentials fixed. The relaxation volume is that energy's slope in the pressure, where 1 Å³ is 6.24 meV/GPa. It's the crystal's change of volume at a fixed number of sites. An atom's listed neighbours are only its nearest, and may leave out bonds that are over about a tenth longer. Under biaxial strain the crystal is a film on the named plane with a free face, and under uniaxial stress a bar along the named direction with free sides, both by linear elasticity.", "notes": [], "host_crystal": {"space_group": "Fm-3m", "a_b_c_Å": {"PBEsol": [4.293, 4.293, 4.293], "r²SCAN": [4.327, 4.327, 4.327], "RPBE": [4.359, 4.359, 4.359]}, "volume_per_atom_Å3": {"PBEsol": 9.89, "r²SCAN": 10.13, "RPBE": 10.36}, "bulk_modulus_GPa": {"PBEsol": 268, "r²SCAN": 263, "RPBE": 238}, "elastic_constants_in_PBEsol_GPa": {"C11": 556, "C12": 124, "C44": 173}}, "structure_in_PBEsol": {"point_group_within_0.04_Å": "m-3m", "in_words": "One P has 6 C at 2.03 to 2.04 Å, and lies on a site of Ti, which in the perfect crystal has 6 neighbours at a mean 2.15 Å.", "nearest_atoms_Å": ["P 0.00 0.00 0.00", "C 2.03 0.00 0.00", "C 0.00 0.00 -2.03", "C 0.00 0.00 2.04", "C 0.00 -2.04 0.00", "C 0.00 2.03 0.00", "C -2.04 0.00 0.00"]}, "Bader_charges_and_volumes_in_PBEsol": "P +1.43 e and 8.3 Å³; the perfect host's C -1.66 e and 11.8 Å³; the perfect host's Ti +1.66 e and 8.0 Å³", "elastic_dipole_eV": {"PBEsol": [-4.7, -4.7, -4.7, 0.0, 0.0, 0.0], "r²SCAN": [-5.7, -5.7, -5.7, 0.0, 0.0, 0.0], "RPBE": [-4.3, -4.3, -4.3, 0.0, 0.0, 0.0]}, "relaxation_volume_Å3": {"PBEsol": -2.8, "r²SCAN": -3.4, "RPBE": -2.9}, "slopes_of_the_formation_energy": {"meV_per_%_of_biaxial_strain": {"(0 0 1)": {"PBEsol": 73, "r²SCAN": 86, "RPBE": 64}}, "meV_per_%_of_strain_under_uniaxial_stress": {"[1 0 0]": {"PBEsol": 30, "r²SCAN": 34, "RPBE": 26}}}, "agreement_of_the_methods": "Each of the defect's volumes and slopes has 3 methods. Of the 3 that aren't close to zero, they agree on every sign, and their range is a median 25% of the largest size.", "series_in_PBEsol": {"hydrostatic_pressure": {"volume_change_%": [-1.5, 0.0, 1.5], "pressure_GPa": [4.15, 0.0, -3.89], "defect": {"change_in_formation_energy_meV": [-75, 0, 67], "mean_distance_from_P_to_its_6_nearest_C_Å": [2.023, 2.034, 2.047]}}, "biaxial_strain_on_(0 0 1)": {"strain_%": [-2.0, -1.0, 0.0, 1.0, 2.0], "stress_GPa": [-14.02, -6.61, 0.0, 5.9, 11.16], "volume_change_per_unit_strain": 1.55, "defect": {"change_in_formation_energy_meV": [-208, -89, 0, 57, 81], "mean_distance_from_P_to_its_6_nearest_C_Å": [2.01, 2.022, 2.034, 2.048, 2.061]}}, "uniaxial_stress_along_[1 0 0]": {"strain_%": [-1.0, 0.0, 1.0], "stress_GPa": [-5.38, 0.0, 4.84], "volume_change_per_unit_strain": 0.64, "defect": {"change_in_formation_energy_meV": [-39, 0, 22], "mean_distance_from_P_to_its_6_nearest_C_Å": [2.029, 2.034, 2.04]}}}, "run_times": ["PBEsol relaxation, in the DFT code (128 atoms): 37 s on 32 vCPUs (AMD EPYC).", "PBEsol relaxation and search for lower states of the perfect supercell, in the DFT code (128 atoms): 54 s on 32 vCPUs (AMD EPYC).", "PBEsol relaxation and search for lower states, in the DFT code (128 atoms): 777 s on 32 vCPUs (Intel Xeon).", "PBEsol relaxations and searches for lower states under strain of the perfect supercell, in the DFT code, 3 runs (128 atoms): 163 to 793 s each on 32 vCPUs (AMD EPYC).", "PBEsol relaxations and searches for lower states under strain, in the DFT code, 3 runs (128 atoms): 1,382 to 2,563 s each on 32 vCPUs (AMD EPYC, Intel Xeon).", "PBEsol relaxations and searches for lower states under strain, in the DFT code, in which at least one calculation stopped for want of memory, 2 runs (128 atoms): 871 to 1,119 s each on 32 vCPUs (Intel Xeon).", "r²SCAN relaxation and search for lower states of the perfect supercell, in the DFT code (128 atoms): 128 s on 32 vCPUs (AMD EPYC).", "r²SCAN relaxation and search for lower states, in the DFT code (128 atoms): 303 s on 32 vCPUs (AMD EPYC).", "RPBE relaxation and search for lower states of the perfect supercell, in the DFT code (128 atoms): 79 s on 32 vCPUs (AMD EPYC).", "RPBE relaxation and search for lower states, in the DFT code (128 atoms): 231 s on 32 vCPUs (AMD EPYC 9755)."]}